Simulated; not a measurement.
{"formula": "Mn3SbTe3", "space_group": "P6_3/m", "property": "surface energy and work function", "of": {"face": "(1 0 -1 0)", "terminations": ["Te, with Sb at 0.35 Å beneath it as cut", "Mn, with Te at 0.57 Å beneath it as cut"]}, "method": {"name": "r²SCAN+rVV10 on a slab", "program": "dft", "known_error": "In our r²SCAN tests on four faces of Fe and Ni, work functions were 0.25 to 1.0 eV too low, and Fe's mean surface energy matched measurement; other magnets' are untested."}, "notes": ["The slab was started in the crystal's magnetic order, and no other was tried at the face.", "The surface stress is rough: in our test on one face of a metal, it went from 0.8 to 1.9 N/m with the mesh and the thickness.", "The moments are sizes, for each element's outermost atoms, however deep those lie. Each is within a sphere whose radius is about 0.4 of its atom's shortest bond, so a change in that bond at the face changes the value by that alone.", "The cut breaks 4.8 Mn–Sb (2.90 Å) and 4.8 Mn–Te (2.77 Å) bonds per nm², for the two new faces together.", "The slab's two sides differ, so its energy and stress are their means, and any pair of numbers is in the order of the terminations.", "The slab is bare and stoichiometric. A learned potential (PET-OMat) chose its cut and starting positions, from which r²SCAN+rVV10 relaxed it, with its middle held. A reconstruction may have been missed, and no other thickness was tried.", "The values leave out spin–orbit coupling.", "The remaining notes are on the crystal's structure and ground state.", "r²SCAN+rVV10 can give a metal moments that are too large, or that the real one lacks, and can choose the wrong order.", "r²SCAN's large moments on Mn made several metals' volumes over 5% too large in our tests."], "caution": "Some of these results are doubtful; see the notes after them.", "structure": {"cell": {"a": 10.388, "c": 4.027}, "sites": [["Mn", "6h", 0.4829, 0.1198, 0.25], ["Sb", "2c", "1/3", "2/3", 0.25], ["Te", "6h", 0.3512, 0.2946, 0.25]], "relaxed_in": "r²SCAN+rVV10", "starting_structure": "a calculated one, made by putting other elements into a structure from the Materials Project or the Crystallography Open Database and relaxing it with the learned potential PET-OMat", "slab": {"atoms": 28, "thickness_A": 18.0, "surface_cell": {"a": 4.03, "b": 10.39, "gamma": 90.0}}}, "values": {"mean_surface_energy_J_per_m2": 0.37, "work_function_eV": [4.9, 5.19], "mean_tensile_surface_stress_averaged_over_directions_N_per_m": 0.4, "outer_atoms_move_out_from_slab_middle_A": [{"Te": -0.05}, {"Mn": -1.52}], "moment_within_spheres_of_topmost_atoms_μB": [{"Sb": 0.35, "Mn": 3.87}, {"Sb": 0.14, "Mn": 3.9}], "their_moment_within_spheres_in_the_crystal_μB": [{"Sb": 0.36, "Mn": 3.95}, {"Sb": 0.36, "Mn": 3.95}]}, "ground_state": {"method": "r²SCAN+rVV10", "program": "dft", "energy_above_hull_meV_per_atom": 127, "magnetic_order": "antiferromagnetic"}, "notes_on_the_results": {"notes": ["Relaxing forms new Mn–Sb bonds of 2.74 Å in place of severed ones.", "It moves Mn atoms by up to 1.5 Å, so the values are of a face that has rearranged, and may no longer end as it was cut.", "The atoms of so soft a crystal can stay where the learned potential left them, with forces under the limit, so the outer atoms' moves are unsure.", "The remaining notes are on the crystal's structure and ground state.", "Against the structure on which the magnetic orders were first compared, the lowest one's relaxation strains the crystal by up to 1.7% and shifts atoms by up to 0.12 Å."]}, "run_times": {"this_property": ["The learned potential PET-OMat, first guess at the structure, which DFT may not use (14 atoms): 13 s on 4 vCPUs (AMD EPYC).", "The learned potential PET-OMat, screening and relaxations of candidate slabs, 3 runs (at most 96 atoms): from 32 s (1 face) to 4.1 min (12 faces) on 16 vCPUs, summing to 6.3 min.", "r²SCAN+rVV10 relaxation in a fixed cell, 4 runs (spin-polarised, cell with vacuum, 6 steps): from 1.8 min (42 atoms, 16 k-points) to 5.2 min (28 atoms, 27 k-points) on 16 vCPUs (Intel Xeon), summing to 15 min.", "r²SCAN+rVV10 single point, 7 runs (spin-polarised): from 63 s (14 atoms, 612 k-points) to 3.9 min (28 atoms, 56 k-points, cell with vacuum) on 16 vCPUs (Intel Xeon), summing to 19 min.", "r²SCAN+rVV10 single point with band energies (42 atoms, 36 k-points, bands at 6 k-points, spin-polarised, cell with vacuum): 7.4 min on 16 vCPUs (Intel Xeon).", "Together these used 13 vCPU-hours.", "These runs were for 4 cuts of its faces together."]}}